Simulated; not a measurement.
{"formula": "SrNb4O11", "space_group": "P6_322", "property": "large polarons", "method": {"name": "r²SCAN, by Fröhlich's model and Feynman's solution of it, from the band masses, the Born charges and the vibrations at Γ", "program": "dft", "known_error": "In our tests on six simple semiconductors and halides, the electrons' coupling lay within 20% of the value that follows from measurements in five (listed by Devreese, arXiv:cond-mat/0004497) and was half of it in CuCl (whose measured phonon we took from memory), and holes, edges of d or f bands and compounds of Pb, Bi or Po weren't tested."}, "notes": ["Masses are in electron masses, at the polar phonons' energy from each band edge, and α is the Fröhlich coupling. The model leaves out short-range forces, which can trap a carrier whatever its α.", "Here k is in the reciprocal vectors of the cell that is given.", "The remaining notes are on the crystal's structure and ground state.", "In a wide-gap oxide of Ti, V, Nb, Ta, Mo or W, the gap in r²SCAN is typically 0 to 15% below the measured edge of absorption, by our tests."], "caution": "Some of these results are doubtful; see the notes after them.", "structure": {"cell": {"a": 6.28, "c": 12.35}, "sites": [["Sr", "2c", "1/3", "2/3", 0.25], ["Nb", "2d", "1/3", "2/3", 0.75], ["Nb", "6g", 0.6446, 0, 0], ["O", "4f", "1/3", "2/3", 0.0346], ["O", "6g", 0.2425, 0, 0], ["O", "12i", 0.0626, 0.4367, 0.6538]], "relaxed_in": "r²SCAN", "starting_structure": "a guess, made by putting other elements into another crystal's structure, and relaxing or resizing it with learned potentials"}, "values": {"electron_frohlich_coupling": null, "electron_polaron_binding_meV": null, "electron_polaron_mass_m_e": null, "hole_frohlich_coupling": 4.03, "hole_polaron_binding_meV": 346, "hole_polaron_mass_m_e": null, "mean_longitudinal_polar_phonon_meV": 81}, "ground_state": {"method": "r²SCAN", "program": "dft", "energy_above_hull_meV_per_atom": 0, "magnetic_order": "none"}, "notes_on_the_results": {"notes": ["ε∞ is 5.55 and ε₀ is 173, and 1/ε∞ − 1/ε₀, as a mean over directions, is 0.173. The longitudinal polar modes that screen most lie between 39 and 108 meV.", "Electrons, at a point near k = (0.32, 0.32, 0.17): the conductivity mass is 4.3, and α uses ⟨√m⟩² = 5.3. Summed over the polar modes, α is 5.32, and with a mean phonon of 80 meV the length √(ħ/2mω) is 3.0 Å. The polaron is bound by 461 meV, and its mass is 21. With the band's anisotropy, the coupling adds to the polaron's mass, to first order, as α = 5.72 would in a round band. By direction and band, the masses run from about 2.1 to 9.7 or more, so one mass stands for them only roughly. The polaron's mass is unsure, since at so strong a coupling it rises steeply with any error in α, and the carrier may trap itself. None of these numbers for the electrons counts as a value, since in some directions their band turns back short of the energy at which its mass is fitted, so that the fitted masses jump from one direction to the next.", "Holes, at A: the conductivity mass is 3.9, and α uses ⟨√m⟩² = 3.1, over 2 bands. Summed over the polar modes, α is 4.03, and with a mean phonon of 81 meV the length √(ħ/2mω) is 3.9 Å. The polaron is bound by 346 meV, and its mass is 12. With the band's anisotropy, the coupling adds to the polaron's mass, to first order, as α = 4.71 would in a round band. The bands' mixing, which is left out, would make the polaron heavier. So heavy a carrier, with so short a length, may really be a small polaron, which this model doesn't describe. The band is no ellipsoid, and by a rough estimate its warping could change the polaron's mass by over a fifth. So the polaron's mass counts as no value.", "Each band within 0.12 eV of an edge is calculated out to 0.4 Å⁻¹ from it, and interpolated smoothly between the calculated directions. The conductivity mass is from the carriers' mean squared speed in those bands, by Boltzmann's weights. Their kT is set to two fifths of the phonons' energy, so that a parabolic band's current would be carried at that energy.", "For the coupling and the range of masses, a band is taken as a parabola in each direction, which understates α and the polaron's mass where it flattens further out. Where it doesn't reach the phonons' energy, the parabola is fitted where it comes nearest to that, and is rough. In the coupling, a split-off band counts by its Boltzmann factor at 300 K, or is left out if it's over 0.04 eV away and flat in some direction. A polaron's mass is the conductivity mass times the factor that Feynman's whole solution gives for the ellipsoid that best fits its band.", "In this method a strain lowers the structure's energy, so it is mechanically unstable, and these values are for it undistorted."]}, "run_times": {"this_property": ["r²SCAN DFPT Γ-point phonons, permittivity and Born charges with their ground state (32 atoms, 32 k-points, further k-points of its own for the field's response): 83 s on 16 vCPUs (AMD EPYC).", "r²SCAN DFPT Γ-point phonons with their ground state (32 atoms, 108 k-points): 3.6 min on 16 vCPUs (AMD EPYC).", "r²SCAN single point with band energies, 2 runs (32 atoms, 32 k-points): 13 s (bands at 42 k-points) and 67 s (bands at 393 k-points) on 16 vCPUs (AMD EPYC).", "r²SCAN single point with band energies (32 atoms, 32 k-points, bands at 1 k-point): 17 s on 4 vCPUs (AMD EPYC).", "r²SCAN single point with band energies (32 atoms, 32 k-points, bands at 169 k-points): 3.9 min on 4 vCPUs (Intel Xeon).", "Together these used 2.0 vCPU-hours."]}}